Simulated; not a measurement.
{"material": "amorphous SiO₂/largely crystalline HfO₂ with an oxide layer of 75% Te and 25% Ga", "family": "dipole layers between amorphous silica and largely crystalline hafnia", "design": {"dopant": "Ga", "codopant": "Te", "share": 75}, "added_cations_1e14_per_cm2": {"Ga": 1.81, "Te": 5.44}, "method": "Learned potentials made this structure. NEP89 quenched the two films, and PET-MAD relaxed them, and then, with every mass set to 25 u, melted the middle of the stack at 5000 K, held it at 3200 K for 4.5 ps, cooled it to 1400 K in 9 ps and then to 100 K, and relaxed it. r²SCAN at 500 eV (PAW, Γ point, dipole correction) then relaxed it for up to 12 steps, towards 0.12 eV/Å. Atoms tagged 0 stayed where the potentials put them, and those tagged 2 moved as one body. The undoped stacks' and crystalline oxides' values were calculated beforehand in the DFT code, with the same PAW files. A threshold shift is the vacuum step of a blank, which is the same stack with a layer of HfO₂, less this stack's.", "check_against_measurements": "This method missed its check: for six elements, differences between mean shifts were 0.32 V off, where 0.25 was allowed and predicting no change gives 0.44. That supports a large change's direction, and not its size. The other quantities are unchecked. No measured shift was compared for Ga. No measured shift was compared for Te.", "limits": "There is no silicon channel, gate metal or fixed charge, and the layer was put at the interface by hand. The potentials have no explicit long-range electrostatics. PET-MAD's energies favour large dipoles more than r²SCAN's do, so it probably exaggerates differences between layers. The slab's free faces can set its gap. The melt's height is fixed by an assumed volume for each oxide, which the added thickness mostly repeats.", "note": "This is one small glass. Its step scatters from glass to glass by 0.6 to 1.2 V, depending on the layer, so only the mean of many is a prediction. A state's shares are as the DFT code divides it among the atoms, and another division would give other shares.", "zero_of_the_shifts": "The blank only adds HfO₂ to HfO₂, which should shift nothing, yet its vacuum step lies 0.26 ± 0.05 V from that of the stack with no layer, for an unknown cause. So the zero of these shifts is unsure by about that much, and those from the blank were mostly more negative than the measured ones.", "threshold_shift_of_all_cells_V": {"mean": -0.64, "standard_error": 0.068, "cells": 127, "mean_from_the_stack_with_no_layer": -0.374}, "r2SCAN": {"vacuum_step_hafnia_less_silica_eV": -1.809, "slab_gap_eV": 3.206, "highest_filled_state_shares": {"Si": 0.0, "O": 0.95, "Hf": 0.05, "Ga": 0.0, "Te": 0.0}, "lowest_empty_state_shares": {"Si": 0.01, "O": 0.44, "Hf": 0.01, "Ga": 0.0, "Te": 0.54}, "threshold_shift_V": -0.593, "largest_force_left_eV_per_angstrom": 0.083, "dopants": {"Ga": {"effective_coordination_number": 3.87, "oxygen_bond_angstrom": 1.853, "share_of_its_oxygens_on_Si": 0.62, "share_of_its_oxygens_on_Hf": 0.0}, "Te": {"effective_coordination_number": 3.26, "oxygen_bond_angstrom": 1.921, "share_of_its_oxygens_on_Si": 0.47, "share_of_its_oxygens_on_Hf": 0.24}}, "Si_O_Si_bridges": 41, "oxygens_on_one_Si": 15, "O_O_bonds": 0}, "structure_from_the_learned_potentials": {"cell_angstrom": [10.5, 10.5, 30.0], "elements": "Si O O O O O Si Si Si O O Si O O O O Si O Si O O Si Si O O O Si O O Si O O Si Si O Si O Si O O Si Si Si O O O O O Si O O O O O O O O O Si O O O Si O Si O Si O O O Si O Hf Hf Hf O O O O O O O O O O O O Hf Hf Hf O O Hf Hf Hf O Hf Hf O Hf Hf O O O O O Hf O O O Hf Hf O Hf O O O Hf O Hf O O O O O O O O Hf O O O O O O Hf Hf Hf O Hf O O O O O O Ga Te O O Te O O O Te O Te Te O O O O O O O Ga Te", "tags": "11100010111010010101100000010100011110001100100101010010101101101001010122221122211221111112112221212121112211112111221221111222221221212221112211111111111111111111111", "positions_angstrom": [[2.964, 6.597, 12.7], [9.081, 5.21, 10.046], [4.584, 9.905, 10.45], [1.648, 9.165, 5.806], [3.771, 7.743, 5.428], [7.476, 1.032, 6.069], [0.858, 5.114, 17.117], [8.667, 5.42, 8.482], [7.824, 5.171, 11.086], [0.838, 3.755, 16.223], [6.807, 4.188, 10.229], [5.131, 8.196, 6.215], [0.525, 0.158, 12.804], [7.151, 5.95, 8.362], [3.136, 3.356, 7.372], [7.567, 6.827, 11.214], [9.757, 3.975, 6.46], [4.34, 7.41, 18.897], [4.71, 3.02, 7.344], [5.43, 3.034, 11.921], [1.601, 4.37, 9.52], [0.182, 9.459, 6.422], [2.316, 7.725, 6.125], [6.136, 0.165, 8.092], [9.752, 8.157, 6.085], [8.655, 4.036, 7.649], [6.038, 0.501, 6.532], [9.934, 2.355, 14.3], [9.465, 2.635, 5.655], [1.83, 4.305, 11.133], [4.958, 1.707, 6.406], [1.26, 6.576, 5.705], [10.224, 6.617, 6.27], [3.342, 8.914, 10.928], [0.87, 3.214, 11.851], [5.89, 2.847, 10.339], [1.826, 9.48, 10.82], [5.891, 5.716, 7.374], [1.317, 1.88, 8.673], [0.708, 3.971, 7.177], [6.063, 10.389, 9.716], [4.294, 4.06, 12.574], [0.189, 0.71, 8.832], [9.818, 6.382, 7.841], [7.842, 5.315, 15.071], [0.458, 9.828, 7.998], [9.933, 0.17, 5.706], [6.464, 1.302, 10.421], [9.016, 1.282, 6.423], [4.334, 5.741, 12.607], [6.062, 6.858, 6.2], [10.288, 0.498, 10.348], [9.345, 1.273, 8.043], [4.539, 5.926, 8.265], [3.528, 7.565, 10.068], [2.402, 7.455, 7.735], [2.395, 6.692, 14.268], [9.585, 5.311, 5.532], [6.314, 1.276, 15.46], [3.385, 3.901, 11.184], [4.741, 8.423, 7.786], [3.4, 8.179, 12.401], [0.325, 9.899, 11.401], [5.104, 2.772, 8.888], [8.042, 8.383, 11.272], [5.697, 9.625, 5.709], [1.774, 3.389, 8.242], [1.796, 5.836, 11.845], [5.662, 4.224, 6.774], [7.939, 4.524, 12.537], [3.788, 7.325, 8.542], [7.171, 9.261, 10.191], [4.423, 4.504, 24.132], [7.923, 9.756, 24.15], [6.172, 1.839, 23.035], [7.923, 0.724, 22.758], [2.707, 7.343, 20.939], [0.84, 10.147, 18.853], [6.174, 8.462, 24.519], [4.424, 3.251, 22.547], [7.926, 8.505, 22.565], [3.381, 9.316, 14.977], [7.303, 2.457, 14.974], [6.17, 5.651, 24.564], [6.169, 0.405, 24.571], [1.784, 8.356, 16.653], [4.395, 1.871, 19.017], [2.723, 6.085, 19.268], [4.428, 8.611, 20.498], [6.142, 6.046, 19.189], [6.185, 7.358, 20.864], [4.423, 0.723, 22.75], [9.586, 6.176, 19.209], [0.918, 3.485, 20.475], [4.422, 9.758, 24.147], [0.922, 0.725, 22.751], [0.922, 4.505, 24.137], [7.94, 3.569, 20.45], [4.425, 8.503, 22.563], [6.386, 1.042, 19.012], [7.921, 4.503, 24.135], [2.622, 2.098, 20.892], [2.672, 0.408, 24.568], [6.239, 2.106, 20.842], [8.001, 10.233, 18.837], [4.419, 4.854, 18.892], [2.674, 7.094, 23.044], [9.669, 3.212, 24.51], [9.693, 2.115, 20.879], [5.95, 9.872, 20.165], [4.426, 3.421, 20.409], [0.899, 8.773, 20.404], [9.676, 8.464, 24.52], [7.92, 8.815, 20.361], [6.141, 4.607, 20.685], [0.938, 7.267, 19.114], [7.923, 5.979, 22.752], [9.672, 1.842, 23.039], [0.92, 2.183, 18.945], [9.674, 7.095, 23.045], [2.674, 5.652, 24.565], [2.846, 9.849, 20.299], [6.086, 7.646, 14.767], [9.602, 7.417, 20.889], [9.662, 9.903, 20.668], [2.674, 3.212, 24.503], [0.918, 3.252, 22.553], [9.674, 0.407, 24.572], [2.673, 1.841, 23.033], [7.922, 3.252, 22.55], [0.997, 4.781, 18.736], [9.672, 5.652, 24.565], [0.924, 5.976, 22.751], [7.89, 4.971, 18.928], [0.923, 8.502, 22.563], [9.691, 0.876, 19.147], [0.922, 9.758, 24.146], [6.173, 7.094, 23.043], [6.171, 3.21, 24.504], [2.505, 0.94, 19.08], [9.731, 4.679, 20.625], [6.157, 6.24, 17.071], [4.424, 5.977, 22.746], [2.673, 8.464, 24.517], [9.978, 5.947, 17.107], [2.976, 3.495, 13.52], [6.997, 4.026, 13.997], [9.535, 2.82, 16.052], [2.176, 1.493, 14.601], [8.017, 2.271, 18.91], [1.817, 10.22, 15.728], [9.66, 8.704, 11.31], [6.145, 1.15, 17.022], [7.952, 7.458, 18.882], [5.962, 9.183, 13.675], [2.655, 4.623, 20.671], [7.534, 6.861, 16.023], [3.596, 2.797, 15.161], [2.33, 5.847, 16.964], [2.818, 0.604, 17.058], [7.607, 8.904, 12.789], [6.868, 10.326, 14.872], [5.162, 4.026, 14.17], [9.869, 1.21, 16.938], [4.845, 1.404, 14.708], [0.836, 1.964, 13.171], [3.212, 7.411, 15.859]]}, "structure_after_r2SCAN": {"cell_angstrom": [10.5, 10.5, 30.0], "elements": "Si O O O O O Si Si Si O O Si O O O O Si O Si O O Si Si O O O Si O O Si O O Si Si O Si O Si O O Si Si Si O O O O O Si O O O O O O O O O Si O O O Si O Si O Si O O O Si O Hf Hf Hf O O O O O O O O O O O O Hf Hf Hf O O Hf Hf Hf O Hf Hf O Hf Hf O O O O O Hf O O O Hf Hf O Hf O O O Hf O Hf O O O O O O O O Hf O O O O O O Hf Hf Hf O Hf O O O O O O Ga Te O O Te O O O Te O Te Te O O O O O O O Ga Te", "tags": "11100010111010010101100000010100011110001100100101010010101101101001010122221122211221111112112221212121112211112111221221111222221221212221112211111111111111111111111", "positions_angstrom": [[3.089, 6.595, 12.716], [9.091, 5.194, 10.034], [4.692, 9.896, 10.475], [1.648, 9.165, 5.806], [3.771, 7.743, 5.428], [7.476, 1.032, 6.069], [1.066, 5.186, 17.13], [8.667, 5.42, 8.482], [7.846, 5.204, 11.083], [1.038, 3.816, 16.252], [6.786, 4.237, 10.257], [5.131, 8.196, 6.215], [0.652, 0.173, 12.804], [7.151, 5.95, 8.362], [3.136, 3.356, 7.372], [7.643, 6.868, 11.211], [9.757, 3.975, 6.46], [4.544, 7.506, 18.907], [4.71, 3.02, 7.344], [5.473, 2.962, 11.904], [1.648, 4.376, 9.524], [0.182, 9.459, 6.422], [2.316, 7.725, 6.125], [6.136, 0.165, 8.092], [9.752, 8.157, 6.085], [8.655, 4.036, 7.649], [6.038, 0.501, 6.532], [10.184, 2.395, 14.338], [9.465, 2.635, 5.655], [1.928, 4.324, 11.129], [4.958, 1.707, 6.406], [1.26, 6.576, 5.705], [10.224, 6.617, 6.27], [3.438, 8.917, 10.942], [1.007, 3.209, 11.858], [5.931, 2.847, 10.317], [1.93, 9.503, 10.835], [5.891, 5.716, 7.374], [1.317, 1.88, 8.673], [0.708, 3.971, 7.177], [6.144, 10.396, 9.709], [4.405, 4.05, 12.55], [0.189, 0.71, 8.832], [9.818, 6.382, 7.841], [7.937, 5.283, 15.133], [0.458, 9.828, 7.998], [9.933, 0.17, 5.706], [6.558, 1.323, 10.373], [9.016, 1.282, 6.423], [4.453, 5.728, 12.616], [6.062, 6.858, 6.2], [10.346, 0.492, 10.36], [9.345, 1.273, 8.043], [4.539, 5.926, 8.265], [3.571, 7.573, 10.072], [2.402, 7.455, 7.735], [2.554, 6.704, 14.295], [9.585, 5.311, 5.532], [6.524, 1.273, 15.456], [3.488, 3.945, 11.158], [4.741, 8.423, 7.786], [3.52, 8.172, 12.405], [0.425, 9.911, 11.407], [5.104, 2.772, 8.888], [8.145, 8.418, 11.248], [5.697, 9.625, 5.709], [1.774, 3.389, 8.242], [1.905, 5.842, 11.874], [5.662, 4.224, 6.774], [8.007, 4.567, 12.533], [3.788, 7.325, 8.542], [7.286, 9.288, 10.152], [4.634, 4.621, 24.136], [8.134, 9.873, 24.154], [6.384, 1.956, 23.039], [8.134, 0.841, 22.761], [2.917, 7.45, 20.942], [1.056, 10.241, 18.862], [6.386, 8.579, 24.523], [4.635, 3.368, 22.551], [8.138, 8.623, 22.568], [3.546, 9.331, 14.973], [7.504, 2.439, 14.927], [6.382, 5.768, 24.568], [6.381, 0.522, 24.575], [2.011, 8.386, 16.67], [4.603, 1.972, 19.012], [2.936, 6.179, 19.282], [4.638, 8.714, 20.505], [6.346, 6.148, 19.197], [6.396, 7.467, 20.868], [4.634, 0.84, 22.754], [9.785, 6.28, 19.207], [1.128, 3.585, 20.479], [4.634, 9.875, 24.15], [1.134, 0.842, 22.754], [1.134, 4.622, 24.141], [8.15, 3.673, 20.449], [4.636, 8.62, 22.567], [6.596, 1.141, 19.01], [8.133, 4.62, 24.139], [2.836, 2.2, 20.891], [2.884, 0.525, 24.572], [6.449, 2.213, 20.841], [8.212, 10.336, 18.852], [4.625, 4.947, 18.904], [2.886, 7.211, 23.048], [9.881, 3.329, 24.514], [9.903, 2.224, 20.882], [6.15, 9.975, 20.153], [4.634, 3.518, 20.41], [1.112, 8.87, 20.405], [9.887, 8.581, 24.524], [8.125, 8.919, 20.362], [6.348, 4.714, 20.69], [1.148, 7.365, 19.119], [8.135, 6.096, 22.756], [9.883, 1.959, 23.043], [1.141, 2.281, 18.949], [9.886, 7.212, 23.049], [2.886, 5.769, 24.569], [3.066, 9.953, 20.296], [6.27, 7.633, 14.69], [9.813, 7.524, 20.888], [9.875, 10.005, 20.671], [2.885, 3.329, 24.506], [1.13, 3.369, 22.557], [9.885, 0.524, 24.575], [2.884, 1.958, 23.037], [8.134, 3.369, 22.554], [1.216, 4.869, 18.746], [9.884, 5.769, 24.569], [1.136, 6.094, 22.755], [8.091, 5.074, 18.931], [1.134, 8.619, 22.567], [9.902, 0.97, 19.155], [1.134, 9.876, 24.15], [6.385, 7.211, 23.047], [6.383, 3.327, 24.508], [2.72, 1.037, 19.08], [9.944, 4.787, 20.617], [6.346, 6.372, 17.085], [4.636, 6.094, 22.75], [2.884, 8.581, 24.521], [10.19, 6.019, 17.111], [3.123, 3.455, 13.509], [7.138, 4.016, 14.005], [9.759, 2.886, 16.061], [2.4, 1.437, 14.572], [8.228, 2.375, 18.907], [2.007, 10.225, 15.759], [9.768, 8.707, 11.321], [6.358, 1.207, 17.022], [8.163, 7.567, 18.884], [6.105, 9.222, 13.69], [2.861, 4.73, 20.688], [7.699, 6.894, 15.971], [3.797, 2.759, 15.125], [2.542, 5.91, 16.97], [3.026, 0.62, 17.058], [7.704, 8.98, 12.746], [7.044, 10.289, 14.921], [5.3, 4.0, 14.151], [10.093, 1.294, 16.957], [5.053, 1.376, 14.698], [1.035, 1.959, 13.172], [3.414, 7.432, 15.853]]}, "run_times": ["melt and quench of 2 cells with the learned potential PET-MAD, 64 runs (167 atoms): 2,304 to 5,700 s each on 4 vCPUs (AMD EPYC, Intel Xeon).", "r²SCAN relaxation, 128 runs (167 atoms): 124 to 1,288 s each on 16 vCPUs (AMD EPYC, Intel Xeon).", "HSE06 single point, 3 runs (167 atoms): 437 to 602 s each on 16 vCPUs (AMD EPYC)."]}